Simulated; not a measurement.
{"formula": "MoCo2Rh", "space_group": "Cmcm", "property": "magnetocrystalline anisotropy and orbital moments", "method": {"name": "r²SCAN with spin–orbit coupling, in the projected form, by second variation, summed by tetrahedra, without the spins' canting", "program": "dft", "known_error": "On 20 ferromagnetic metals in our tests, given their measured structures and orders, it had the measured easy direction for 16 and the anisotropy constant within a factor of two for 10, but another order can reverse its sign. r²SCAN has no unique form for spins that can tilt. On 60 random magnets with small cells, in the DFT code but with smearing, older PAW data and coarser k-meshes, the spin–orbit part in its multicollinear form, which we trust less, differed from the projected form's by a median of 21%, and had the other sign for 6."}, "notes": ["The anisotropy is for 0 K, and includes the dipolar energy. We haven't tested the orbital moments against measurements.", "The remaining notes are on the crystal's structure and ground state.", "r²SCAN puts the magnetic metals Cr, Fe and Co too low in energy beside many of their compounds, so one that has been made can seem unstable, most of all where that element is among its competing phases.", "r²SCAN can give a metal moments that are too large, or that the real one lacks, and can choose the wrong order."], "values": {"anisotropy_constant_MJ_per_m3": 0.27, "anisotropy_energy_meV_per_magnetic_atom": 0.042, "easy_axis": "a", "hard_axis": "b", "direction_is_clear_of_the_k_point_error": true, "orbital_moments_μB": {"spins along a": {"Mo": -0.005, "Co": 0.053, "Rh": 0.007}, "spins along c": {"Mo": 0.001, "Co": 0.058, "Rh": -0.001}}}, "structure": {"cell": {"a": 5.316, "b": 8.939, "c": 4.206}, "sites": [["Mo", "4c", 0, 0.1626, 0.25], ["Co", "8g", 0.2438, 0.9213, 0.25], ["Rh", "4c", 0, 0.6619, 0.25]], "relaxed_in": "r²SCAN", "starting_structure": "a calculated one from the Open Quantum Materials Database"}, "ground_state": {"method": "r²SCAN", "program": "dft", "energy_above_hull_meV_per_atom": 70, "magnetic_order": "antiferromagnetic"}, "notes_on_the_results": {"notes": ["In the calculated order, spins are parallel out to 3.62 Å, and opposed in half of the Co–Co pairs at 3.72 Å and in none at 4.21 Å. The real crystal's pattern can be another.", "Spin–orbit coupling is added to the collinear state by second variation. In r²SCAN the spin moments within atomic spheres are Mo ±0.15, Co ±1.43, Rh ±0.11 μB.", "The easiest direction is a. Spins along c cost 0.042 meV per magnetic atom more, and along b, the hardest, 0.054. The barrier between the first two is K = 0.269 MJ/m³, to within about 0.022 from the k-points and how they are summed.", "In meV per magnetic atom, the energy along c less that along a is made of +0.0337 from spin–orbit coupling in second variation with smearing, +0.0048 from removing the smearing and +0.0034 from the dipolar fields between the atoms (without a sample's shape). Half the change in each element's spin–orbit energy is Mo +0.0016, Co +0.0869, Rh −0.0584. That splits what two elements cause together equally between them, and would add up to the first part if second order were exact.", "Orbital moments are means over a site's atoms, projected on orthogonalised (Löwdin) atomic orbitals, in second variation, and positive where parallel to the atom's spin.", "The dipolar part is summed over the spin density of the run without spin–orbit coupling. It leaves out each atom's field on itself, taking an atom to be all the points that lie nearest to it. With touching spheres as the atoms, it would be +0.0032 meV per magnetic atom, in place of +0.0034.", "In its projected form, r²SCAN sees the spin density only along the direction that is being tested, so a tilt of the spins away from that direction has no exchange field. Symmetry lets the spins cant when they lie along some of these directions. The projected form leaves out the energy of that canting, which can exceed the whole anisotropy, and reverse its sign.", "The finest k-mesh has 1,728 points. The directions' energies are summed on it by tetrahedra, which have no smearing but converge more slowly with the k-mesh. The density, the spin and orbital moments and the elements' shares have a Gaussian smearing of 0.1 eV. The PAW data and the cutoff, of 561 eV, are the defaults of the DFT code."]}, "run_times": {"this_property": ["r²SCAN single point (16 atoms, 216 k-points, spin-polarised): 48 s on 8 vCPUs (Intel Xeon).", "NumPy and SciPy, dipolar sum over the spin density: 9 s on 8 vCPUs (Intel Xeon).", "r²SCAN single point with force-theorem magnetic anisotropy, continued from the converged state (16 atoms, 216 k-points, 1,728-point k-mesh for the non-self-consistent bands, spin-polarised): 12 min on 8 vCPUs (Intel Xeon).", "Together these used 1.8 vCPU-hours."]}}